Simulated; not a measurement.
{"material": "amorphous Si₆₂Ca₂₉Zr₉ oxide", "nominal_atomic_percent": {"Ca": 10.7, "O": 63.1, "Si": 22.88, "Zr": 3.32}, "how_its_cells_were_made": "The learned potential PET-MAD-S 1.6 cooled 6 melts of about 100 atoms (starting temperature 3900 to 4100 K) at 86 to 90 K/ps, with its pressure corrected to DFT's, to 45% of their starting temperature, and then to 300 K in a few ps. VASP, in r²SCAN+rVV10 without spin, then relaxed each glass's atoms and volume at 0 K. Springs kept the hot anions from pairing. So fast a quench leaves more disorder than a real glass has, and the composition may really crystallise or unmix.", "cells": 6, "density": {"method": "The volume that VASP's r²SCAN+rVV10 gave after the learned potential's quench.", "known_error": "It was 4% from the measured density (root mean square) in 45 oxide glasses and dense films.", "g_per_cm3": 2.79}, "thermal_conductivity": {"method": "Calculated by the harmonic theory of Allen and Feldman, in r²SCAN+rVV10 without spin, by our plane-wave PAW DFT code. That relaxed each cell's atoms again at its volume, to 0.003 eV/Å, and found its force constants by perturbation theory, at 500 eV and Γ. They were interpolated to 4×4×4 wavevectors, with the long-ranged forces of the Born charges. A mode's diffusivity sums its couplings to the others by the heat flux, and we gave that sum's delta function a Gaussian's standard deviation of 1.3 meV, which is four spacings of the lower half of the modes. The modes have Bose–Einstein statistics, and the structure is frozen at every temperature. Anharmonicity, the long free paths of sound waves, any electrons' heat and a film's interfaces are left out.", "known_error": "It usually reads low, and it failed its check on films. For about 55 bulk oxide glasses at room temperature, it gave a median 0.8 of the measured value, and 0.65 to 1.1 for eight in ten. About a quarter of those were measured as diffusivities, which we multiplied by our own heat capacities. For 19 oxide and nitride films the median was 0.8 too, but that range was 0.5 to 1.6, and it predicted the changes between one laboratory's films no better than assuming none. In–Zn and In–Ga–Zn oxides read 0.45 to 0.75, and no oxide of Hf or Zr could be checked. Other temperatures are nearly unchecked, and the cold values can be much lower still, as Si₃N₄'s was at 100 K.", "numerical_tests": "In tests on three to fourteen oxide cells each, other k-points, a higher cutoff or HSE06 moved the value at 300 K by under 2%. Twice the atoms moved Al₂O₃'s by 2%, and SiO₂'s by −1 ± 8%. VASP's force constants, with our own sum, agreed within 3% in two cells.", "cautions": ["Some of these results are doubtful; see the notes after them."], "at_300_k_w_per_m_k": 0.782, "its_standard_error_over_the_cells": 0.008, "by_cell_at_300_k_w_per_m_k": {"1": 0.794, "2": 0.789, "3": 0.761, "4": 0.757, "5": 0.812, "6": 0.78}, "thermal_diffusivity_at_300_k_mm2_per_s": 0.41, "by_temperature_w_per_m_k": {"100 K": 0.425, "150 K": 0.571, "200 K": 0.667, "250 K": 0.733, "300 K": 0.782, "400 K": 0.849, "500 K": 0.89, "600 K": 0.917}, "notes_on_the_results": {"cautions": ["In cells 3 and 4, some interpolated modes away from Γ are imaginary, and are left out."]}}, "minimum_thermal_conductivity": {"method": "Cahill and Pohl's formula, for comparison, with the speeds of sound from Voigt's averages of VASP's r²SCAN+rVV10 elastic constants. For those a learned potential proposed how the ions follow a strain.", "known_error": "For about 75 oxides and nitrides, the value at 300 K was a median 1.0 times the measured one, and 0.7 to 1.6 for eight in ten. Such cells' Young's moduli average about a fifth under the measured ones, so the speeds are probably a tenth low.", "longitudinal_and_transverse_speeds_km_per_s": [5.54, 3.11], "at_300_k_w_per_m_k": 0.98, "at_high_temperature_w_per_m_k": 1.1}, "thermodynamics": {"method": "Our harmonic sums over the same r²SCAN+rVV10 modes of our DFT code, at constant volume.", "known_error": "They weren't checked against measurements. They leave out anharmonicity, expansion, the glass transition and the configurational entropy.", "heat_capacity_j_per_g_k": {"100 K": 0.267, "150 K": 0.41, "200 K": 0.522, "250 K": 0.612, "300 K": 0.685, "400 K": 0.791, "500 K": 0.861, "600 K": 0.907}, "vibrational_entropy_at_300_k_j_per_k_and_mole_of_atoms": 16.4, "zero_point_energy_mev_per_atom": 90.2}, "vibrations": {"method": "Our sums over the same harmonic r²SCAN+rVV10 modes and Allen–Feldman diffusivities of our DFT code, with the cells pooled. A participation ratio is 1 where all atoms share a mode's energy equally.", "known_error": "They weren't checked against measurements. In four cells of various glasses, VASP's wavenumbers agreed within about 5 cm⁻¹ (root mean square). So small a cell describes the lowest band poorly, and overstates a localised mode's participation ratio.", "columns": ["per cent of the modes", "their mean diffusivity in mm²/s", "per cent of the conductivity at 300 K", "their mean participation ratio at Γ", "per cent of the infrared intensity at Γ, by the Born charges of every cell"], "by_wavenumber_per_cm": {"0 to 100": [6.6, 0.822, 20.2, 0.39, 0.5], "100 to 200": [15.2, 0.587, 31.7, 0.39, 2.4], "200 to 300": [15.1, 0.419, 21.0, 0.41, 6.0], "300 to 400": [13.2, 0.286, 11.2, 0.42, 7.2], "400 to 500": [11.8, 0.26, 7.9, 0.4, 11.0], "500 to 600": [7.2, 0.197, 3.2, 0.31, 5.7], "600 to 700": [4.3, 0.165, 1.2, 0.23, 3.6], "700 to 800": [5.1, 0.14, 1.0, 0.2, 5.5], "800 to 900": [3.0, 0.062, 0.2, 0.1, 6.4], "900 to 1000": [7.1, 0.142, 0.8, 0.17, 24.6], "1000 to 1100": [8.0, 0.242, 1.2, 0.21, 19.9], "1100 to 1200": [3.2, 0.213, 0.3, 0.1, 6.8], "1200 to 1300": [0.2, 0.107, 0.0, 0.02, 0.4]}}, "dielectric_response": {"method": "Perturbation theory in r²SCAN+rVV10 by our DFT code, on a shifted 2×2×2 mesh, with the ions' part from the harmonic modes at Γ. One soft mode can dominate that part in a cell, so these are medians over every cell.", "known_error": "These weren't themselves checked against measurements. In 356 oxide cells both constants were a median 2% above those of a method in VASP, whose static constant erred by about 25% against measured oxides. That one was 1.6 to 1.8 times too high for five of nine films with much La or Zr, and only 0.4 to 0.6 of the four highest measured constants, those of Nb₂O₅, SrTa₂O₆, LaLuO₃ and a bismuth borate.", "electronic_dielectric_constant": 2.65, "static_dielectric_constant": 7.6, "mean_born_charges_e": {"Ca": 2.37, "O": -1.78, "Si": 3.17, "Zr": 4.46}}, "run_times": ["r²SCAN+rVV10 relaxation, perturbation theory with a field and Allen–Feldman sums in our DFT code, 6 runs (98 to 101 atoms): 427 to 489 s each on 16 vCPUs (AMD EPYC)."]}